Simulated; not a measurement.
{"formula": "CaMg2BiN", "space_group": "P4/mmm", "property": "plasma frequency and Fermi velocity", "method": {"name": "r²SCAN", "program": "The DFT code and BoltzTraP2 26.3.1", "known_error": "In our tests on 28 metals, its plasma frequencies missed the measured ones by 13% in the median and were mostly too high, most of all in the magnets Fe and FeSn, at 1.7 and 2.6 times the measured."}, "caution": "Some of these results are doubtful; see the notes after them.", "structure": {"cell": {"a": 4.439, "c": 4.856}, "sites": [["Ca", "1a", 0, 0, 0], ["Mg", "2e", 0, 0.5, 0.5], ["Bi", "1c", 0.5, 0.5, 0], ["N", "1b", 0, 0, 0.5]], "relaxed_in": "r²SCAN", "starting_structure": "a calculated one from the Alexandria database"}, "values": {"plasma_frequency_eV": null, "rms_fermi_velocity_1e5_m_per_s": null, "resistivity_times_mean_free_path_1e-16_ohm_m2": null}, "ground_state": {"method": "r²SCAN", "program": "dft", "energy_above_hull_meV_per_atom": 102, "magnetic_order": "none"}, "notes_on_the_results": {"notes": ["The sums over the Fermi surface are at 300 K, without spin–orbit coupling. The plasma frequency is Drude's, unscreened. All electrons are taken to have one mean free path λ, which isn't calculated. Correlations that make electrons heavier are left out. The figures below failed a check, so they are only a guide, and aren't given as values.", "The plasma frequency is 0.11 eV in the ab plane and 0.14 along c, with a root mean square of 0.12. The root-mean-square velocity is 4.81 × 10⁵ m/s. On their own k-mesh, these sums have 0.000 states per eV and atom at the Fermi level.", "The resistivity times λ is 19000 × 10⁻¹⁶ Ω m² in the ab plane and 17000 along c, with a harmonic mean of 18000. A product of over 999 isn't given as a value, since it is only rough, and the k-mesh's noise can make it far too low.", "With under 0.02 states per eV and atom at the Fermi level the sums are unsure, since the k-meshes may miss or misjudge such small pockets of carriers. The valence and conduction bands overlap by next to nothing, if at all, so the number of carriers depends strongly on the temperature.", "These figures aren't quite converged: between the two densest k-meshes that were used, the lowest, the middle and the highest plasma frequency differ by 0.00, 0.00 and 0.01 eV, and their root mean square by 4%.", "A plasma frequency under 0.2 eV may be mostly the k-mesh's noise.", "A check of the slopes at some points suggests that the interpolation makes the plasma frequency about 5% too high.", "The remaining notes are on the crystal's structure and ground state.", "The ground state's bands, in r²SCAN, touch or overlap only slightly, and that functional can close a real gap."]}, "run_times": {"this_property": ["r²SCAN single point with band energies, 7 runs (5 atoms, 490 k-points): from 7 s (bands at 90 k-points) to 14 s (bands at 320 k-points) on 4 vCPUs (AMD EPYC), summing to 80 s.", "r²SCAN single point with band energies, 6 runs (5 atoms, 490 k-points): from 7 s (bands at 504 k-points) to 22 s (bands at 3,360 k-points) on 16 vCPUs (AMD EPYC), summing to 91 s.", "BoltzTraP2, band interpolation and Boltzmann transport, 4 runs (5 atoms, 5 bands): from 5 s (90 irreducible k-points) to 19 s (1,296 irreducible k-points) on 4 vCPUs (AMD EPYC), summing to 38 s.", "BoltzTraP2, band interpolation and Boltzmann transport, 2 runs (5 atoms, 5 bands): 58 s (3,360 irreducible k-points) and 8.3 min (9,009 irreducible k-points) on 32 vCPUs (AMD EPYC).", "Together these used 5.5 vCPU-hours."]}}